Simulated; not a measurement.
{"formula": "Sc4CoIr2Zn", "space_group": "R-3m", "property": "electron–phonon coupling and superconductivity", "method": {"name": "An attempt at harmonic phonons and their coupling to the electrons by linear response in r²SCAN, without spin–orbit coupling, and then at the isotropic Eliashberg equations, with an assumed μ* of 0.13, the conventional value (arXiv:cond-mat/9604124), which we take at the phonons' root mean square energy", "program": "dft", "known_error": "In our tests on 39 superconductors it gave 0.3 to 5.5 times the measured transition temperature, and typically 1.3 times, on 20 its λ was typically 1.5 times the value inferred from experiment, and a few metals that hardly superconduct, or don't, got transitions of up to 12 K."}, "notes": ["Spin–orbit coupling is left out, which may matter with Ir.", "The remaining notes are on the crystal's structure and ground state.", "r²SCAN puts the magnetic metals Cr, Fe and Co too low in energy beside many of their compounds, so one that has been made can seem unstable, most of all where that element is among its competing phases.", "r²SCAN can give a metal moments that are too large, or that the real one lacks, and can choose the wrong order."], "caution": "Some of these results are doubtful; see the notes after them.", "values": {"electron_phonon_coupling_lambda": null, "superconducting_temperature_K": null}, "structure": {"cell": {"a": 4.559, "c": 22.362}, "sites": [["Sc", "6c", 0, 0, 0.1221], ["Sc", "6c", 0, 0, 0.3726], ["Co", "3a", 0, 0, 0], ["Ir", "6c", 0, 0, 0.2493], ["Zn", "3b", 0, 0, 0.5]], "relaxed_in": "r²SCAN", "starting_structure": "a calculated one from the Alexandria database"}, "ground_state": {"method": "r²SCAN", "program": "dft", "energy_above_hull_meV_per_atom": 8, "magnetic_order": "antiferromagnetic"}, "notes_on_the_results": {"notes": ["No value is given. The ground state has moments, which a run in PBEsol didn't keep, and this calculation is of the crystal without them.", "The run's numbers follow all the same. They may be far off.", "The DFT code relaxed the crystal again in r²SCAN, where its volume is 1.2% smaller. Linear response gave its harmonic phonons and their coupling to the electrons, on a mesh that stands for a supercell 13 Å wide. The electrons' smearing of 0.4 eV, with which the phonons were calculated, can hide a weak charge-density wave. For the sums over the Fermi surface, the phonons and their coupling were interpolated onto a much denser mesh.", "Coupling: λ = 0.13, with 0.30 states per eV per atom at r²SCAN's Fermi level. The density of states is averaged over much less than 0.1 eV, and a mean over that range differs from it. The phonons that couple have a logarithmic mean of 16.2 meV and a root mean square of 21.6 meV, so λ⟨ω²⟩ = 59 meV². That product goes inversely as the mass of the atoms that move, so it weighs light atoms most, and compares the strength of scattering only between crystals of like masses. The highest phonon is 39.4 meV.", "Phonons under 15.2 meV give half of λ. By wavevector, the 41% of the zone that couples most strongly gives half. The three lowest of the 24 branches give 26%. By the atoms that move, Sc gives 0.06, Co gives 0.01, Ir gives 0.04 and Zn gives 0.02.", "Transition: the isotropic Eliashberg equations give none down to 0.1 K with an assumed repulsion of μ* = 0.13, or even 0.10.", "The coupling makes the electrons 1 + λ = 1.13 times as heavy, and with that their heat capacity over the temperature is γ = 6.28 mJ/(mol K²) per formula unit. The bands alone give a plasma energy of E = 3.6 eV and a Fermi speed of v = 0.53 × 10⁶ m/s, in the mean over directions. With no isotropic transition, no gap, penetration depth or coherence length is given.", "With an eighth of the points on the mesh for the Fermi surface, λ comes out 1% lower. The full mesh's density of states is within 3% of the converged one. The phonons' own mesh wasn't refined. At q = (0, 0, 1.5) and q = (0.5, 0, 0.5) in the reciprocal axes of the cell that is given, where a distortion would double the primitive cell, the phonons are merely interpolated, so an instability there could be missed."]}, "run_times": {"this_property": ["r²SCAN single point, 2 runs (8 atoms): 16 s (64 k-points) and 24 s (864 k-points) on 4 vCPUs (Intel Xeon).", "r²SCAN relaxation (8 atoms, 256 k-points, 5 steps): 42 s on 4 vCPUs (Intel Xeon).", "r²SCAN DFPT electron–phonon coupling with its ground state, Boltzmann resistivity and Eliashberg equations (8 atoms, 432 k-points, 16-point q-mesh, 8,192-point fine k- and q-mesh): 15 min on 60 vCPUs (Intel Xeon).", "Together these used 15 vCPU-hours."]}}